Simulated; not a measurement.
{"subject": "Diffusion of one Au adatom on Mo(110) under 3% of biaxial compression", "series": ["Adatoms on Mo(110) under 3% of biaxial compression, in which the adatom changes", "Au adatoms on Mo(110), under strain, in which the biaxial strain changes"], "substrate": "The cell has Mo₆₄ and one adatom, in 10.56 × 10.56 Å at 109°, and is 22.2 Å high. It was cut from the bcc crystal (a = 3.143 Å in r²SCAN+rVV10), with close-packed rows along x, and its lowest 32 atoms are held. The clean slab was relaxed in each semilocal method, also from one random shake, which found nothing lower by over 0.02 eV. No other reconstruction was tried, whatever the real face does.", "method": {"r²SCAN+rVV10": "Plane-wave PAW in the DFT code, with a cutoff of 450 eV (the middle of a smooth one), 3 × 3 k-points centred on Γ, Gaussian smearing of 0.15 eV extrapolated to zero, and a dipole correction. Sites and saddles were run without spin, unless a test of each found a lower magnetic state. Each site and saddle is converged to 0.03 eV/Å on DFT's own forces, and each saddle's DFT curvature along its path is negative or nearly zero, unless a doubt says otherwise. Forces had an SCF tolerance of 1e-6 eV an atom, which is looser than the default. Each energy had the default, and the program's search for lower electronic states.", "PBEsol": "Converged in the same way at its own lattice constant (-0.4%), with a cutoff of 420 eV. Its points began at r²SCAN+rVV10's, and it had no search of its own for other sites or paths.", "RPBE": "Converged in the same way at its own lattice constant (+1.0%), with a cutoff of 420 eV. Its points began at r²SCAN+rVV10's, and it had no search of its own for other sites or paths.", "search": "The learned potential PET-MAD-S v1.6.0 and then PET-OMAD-S v1.0.0, corrected to this case's 10 r²SCAN+rVV10 points, proposed the structures. From 6 unlike places it found 1 site and traced 2 paths between sites, and 2 exchanges with one surface atom, of which DFT followed the lowest if it came within about 0.6 eV of the hops. Every energy here is DFT's, but which sites a saddle joins, and the stability of each point in other directions, rest on that corrected potential. An exchange that DFT didn't follow can still end far below the adatom's lowest site.", "left_out": "The energies have no zero-point or thermal part, and no spin–orbit coupling. The cell is neutral, and the surface has no defects but those named."}, "known_errors": ["No measurement on a strained, capped, alloyed or partly covered metal was compared. Against 87 measured barriers on flat faces, mostly of metals, r²SCAN+rVV10's median error is 26% (0.08 eV), more often too high than too low, which misses our mark of 20%. Between cases that share an adatom or a substrate and differ by over 0.1 eV, it has the right order in 169 of 186 pairs, with a mean error of 47% of the mean difference. The measurements have errors too, and those of different laboratories sometimes differ severalfold. On the 67 that all three have, the median errors are 25% in r²SCAN+rVV10, 26% in PBEsol and 19% in RPBE.", "Against 26 measured adsorption energies of metal atoms, nearly all on metals, r²SCAN+rVV10's median error is 26% (0.53 eV; always guessing the measured median gives 15%), and it binds too strongly in 21. That misses our mark of 10%.", "A harder search from other starts, begun on another potential, was made for 24 random cases of this sort. It changed none of 31 barriers by over 0.03 eV, and 2 more had a value in only one of the searches. Rearranged structures are only met by chance, and it met one over 0.1 eV below the usual search's lowest in 1 of those cases. In one its lowest site was 1.6 eV (20%) higher.", "In 15 random cases on flat metals, two more layers with a finer k-mesh and more vacuum changed barriers by a mean of 0.01 eV (2% of their mean size) and at most 0.03 eV, and adsorption energies by a mean of 0.04 eV (1% or less of their mean size) and at most 0.14 eV. In 1 case the larger cell gave no barrier. In one more the two cells' lowest sites were unlike structures, 2.8 eV apart.", "In 11 random cases on flat metals, a wider cell changed barriers by a mean of 0.01 eV (3% of their mean size) and at most 0.07 eV, and adsorption energies by a mean of 0.04 eV (1% of their mean size) and at most 0.11 eV. In one more the two cells' lowest sites were unlike structures, 1.1 eV apart."], "meanings": "An adsorption energy is from the clean slab and the free atom, and is negative where the atom binds. A barrier for hopping is the highest saddle on the lowest route that was found from the adatom's lowest site to a copy of it, less that site's energy. A structure counts as rearranged, and not as a site, if an atom of the slab has left its place, or if the adatom lies over 2 Å below where it would touch the slab from above (by covalent radii).", "energies_eV": {"barrier for hopping, in the easiest direction": {"r²SCAN+rVV10": 0.24, "PBEsol": 0.234, "RPBE": 0.17}, "adsorption energy": {"r²SCAN+rVV10": -4.109, "PBEsol": -4.045, "RPBE": -3.124}}, "agreement_between_methods": ["The barrier for hopping spans 0.070 eV among these 3 methods, or 33% of their mean size.", "The adsorption energy spans 0.985 eV among these 3 methods, or 26% of their mean size.", "They agree on the sign of each energy that more than one of them gives."], "rates_per_second": {"about": "At 25, 100, 250 and 400 °C, for crossing one copy of that saddle from the site that its barrier counts from, by transition-state theory with no tunnelling or recrossing. Every method takes r²SCAN+rVV10's prefactors, which treat the adatom alone, on a held slab, as a quantum harmonic oscillator. The prefactors haven't been checked against measurements, and an error of 0.1 eV in a barrier changes a rate 49-fold at 25 °C and 5.6-fold at 400 °C.", "hopping, in the easiest direction": {"prefactor": "4.6e11, 4.6e11, 4.6e11, 4.6e11 (from vibrations of 0.4, 1.9 and 3.5 THz at the site, and 1.8 and 3.6 THz across the saddle)", "note": "The barrier is under 3 kT from 400 °C in RPBE. The motion is then no longer by separate hops, and the rate is only a scale.", "r²SCAN+rVV10": "4.0e7, 2.6e8, 2.2e9, 7.3e9", "PBEsol": "5.0e7, 3.1e8, 2.5e9, 8.1e9", "RPBE": "6.1e8, 2.3e9, 1.0e10, 2.4e10", "fastest_over_slowest": "15, 8.8, 4.7, 3.3"}}, "routes_in_r²SCAN+rVV10": {"barrier for hopping, in the easiest direction": "Routes of this height span the whole plane. On the corrected potential one of them has 1 move, of 2.6 Å, and advances by (2.6, 0.0) Å."}, "sites_and_saddles_in_r²SCAN+rVV10": {"lowest site": {"place": "a long bridge (the lattice's own site)", "nearest_neighbours_A": "2 Mo at 2.67, 1 Mo at 2.99, 1 Mo at 3.01", "height_over_the_clean_slab's_outermost_atom_A": 2.14, "most_displaced_atom_of_the_slab": "Mo, by 0.05 Å", "adatom's_Bader_charge_e": -0.54, "adatom's_Hirshfeld_moment_muB": 0.0, "change_in_the_work_function_eV": -0.23, "atoms_around_the_adatom_A": "Au 0.00 0.00 0.00; Mo -0.90 -1.29 -2.16; Mo 0.92 1.28 -2.16; Mo -1.75 1.24 -2.09; Mo 1.77 -1.25 -2.09; Mo -3.52 -1.26 -2.14; Mo 0.01 3.73 -2.14; Mo 3.54 1.24 -2.14; Mo 0.01 -3.75 -2.14; Mo 0.01 -0.01 -4.34"}, "saddle of the hop": {"energy_over_the_lowest_site_eV": 0.24, "place": "a short bridge", "nearest_neighbours_A": "2 Mo at 2.63", "height_over_the_clean_slab's_outermost_atom_A": 2.25, "most_displaced_atom_of_the_slab": "Mo, by 0.06 Å", "adatom's_Bader_charge_e": -0.51, "adatom's_Hirshfeld_moment_muB": 0.0, "change_in_the_work_function_eV": -0.23, "adatom's_rough_share_of_the_motion_along_the_path": 0.97, "atoms_around_the_adatom_A": "Au 0.00 0.00 0.00; Mo -0.48 1.29 -2.24; Mo 0.48 -1.29 -2.24; Mo -2.19 -1.23 -2.22; Mo 2.20 1.23 -2.22; Mo -3.09 1.25 -2.23; Mo 3.09 -1.25 -2.23"}}, "clean_surface": {"work_function_eV": {"r²SCAN+rVV10": 4.89, "PBEsol": 4.84, "RPBE": 4.56}, "top_layer's_d_band_centre_from_the_Fermi_level_eV": {"r²SCAN+rVV10": {"Mo": -0.26}}}, "free_atom": {"moment_muB": {"r²SCAN+rVV10": 1.0, "PBEsol": 1.0, "RPBE": 1.0}}, "run_times": ["r²SCAN+rVV10 relaxation of a bulk metal in the DFT code (1 atoms): 9 s on 8 vCPUs (AMD EPYC).", "r²SCAN+rVV10 relaxation of a clean slab (64 atoms): 352 s on 16 vCPUs (AMD EPYC).", "search for sites and paths on the learned potential PET-MAD-S v1.6.0 (65 atoms): 195 s on 8 vCPUs (Intel Xeon).", "r²SCAN+rVV10 single points that steer the search in the DFT code, 2 runs (65 atoms): 11 to 21 s each on one H100.", "search for sites and paths on the learned potential PET-OMAD-S v1.0.0, corrected to the DFT points so far, 2 runs (65 atoms): 106 to 166 s each on 8 vCPUs (Intel Xeon).", "r²SCAN+rVV10 points that settle a minimum, and its search for lower states, in the DFT code (65 atoms): 56 s on one H100.", "r²SCAN+rVV10 points that settle a saddle, and its search for lower states, in the DFT code (65 atoms): 40 s on one H100.", "r²SCAN+rVV10 single point of a clean slab, with the search for lower states, in the DFT code (64 atoms): 392 s on 16 vCPUs (AMD EPYC).", "r²SCAN+rVV10 states of a free atom in the DFT code (1 atoms): 21 s on 8 vCPUs (AMD EPYC).", "r²SCAN+rVV10 single points for the adatom's vibrations in the DFT code, 2 runs (65 atoms): 21 to 25 s each on one H100.", "PBEsol relaxation of a bulk metal in the DFT code (1 atoms): 7 s on 8 vCPUs (AMD EPYC).", "PBEsol relaxation of a clean slab, 2 runs (64 atoms): 20 to 343 s each on 16 vCPUs (AMD EPYC).", "PBEsol single point of a clean slab, with the search for lower states, in the DFT code (64 atoms): 270 s on 16 vCPUs (AMD EPYC).", "PBEsol states of a free atom in the DFT code (1 atoms): 10 s on 8 vCPUs (AMD EPYC).", "PBEsol points that settle a minimum, and its search for lower states, in the DFT code (65 atoms): 24 s on one H100.", "PBEsol points that settle a saddle, and its search for lower states, in the DFT code (65 atoms): 36 s on one H100.", "RPBE relaxation of a bulk metal in the DFT code (1 atoms): 7 s on 8 vCPUs (AMD EPYC).", "RPBE relaxation of a clean slab, 2 runs (64 atoms): 24 to 250 s each on 16 vCPUs (AMD EPYC).", "RPBE single point of a clean slab, with the search for lower states, in the DFT code (64 atoms): 292 s on 16 vCPUs (AMD EPYC).", "RPBE states of a free atom in the DFT code (1 atoms): 9 s on 8 vCPUs (AMD EPYC).", "RPBE points that settle a minimum, and its search for lower states, in the DFT code (65 atoms): 28 s on one H100.", "RPBE points that settle a saddle, and its search for lower states, in the DFT code (65 atoms): 31 s on one H100."]}